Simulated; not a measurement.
{"formula": "Sc5Te3", "space_group": "P6_3/mcm", "property": "magnetic moments under pressure", "method": {"name": "r²SCAN, from cells of slightly less and more volume with the shape and atoms relaxed, at 0 K", "program": "dft", "known_error": "In our tests of r²SCAN on three strongly magnetic metals, the net moment's fall with pressure was within 12% of the measured one in two of them, but three times too small in YFe₂, and in 29 crystals whose d ln m/d ln V was 1 or more, another meta-GGA found no magnetic order in half, and typically differed by a factor of two in the rest."}, "notes": ["The values leave out spin–orbit coupling."], "caution": "The crystal's structure or ground state is in some doubt; see the notes after the results.", "structure": {"cell": {"a": 8.519, "c": 5.79}, "sites": [["Sc", "4d", "1/3", "2/3", 0], ["Sc", "6g", 0.2578, 0, 0.25], ["Te", "6g", 0.6191, 0, 0.25]], "relaxed_in": "r²SCAN", "starting_structure": "a calculated one from the Alexandria database"}, "values": {"log_moment_slope_with_log_volume": 1.51, "hydrostatic_bulk_modulus_GPa": 74.4}, "ground_state": {"method": "r²SCAN", "program": "dft", "energy_above_hull_meV_per_atom": 110, "magnetic_order": "antiferromagnetic"}, "notes_on_the_results": {"notes": ["With 2% less and more volume (steps of 0.02 in ln V), and the shape and atoms relaxed, in the same magnetic order, the pressure changes by +1.55 and −1.42 GPa, which is a bulk modulus of 74.4 GPa. Each 1% of volume changes a by 0.32% and c by 0.36%.", "The integral of the spin density's size, which is 0.08 μB per atom, changes by −3.03% when squeezed and by +3.00% when stretched, so d ln m/d ln V is 1.51.", "The remaining notes are on the crystal's structure and ground state.", "Only some starts reach its moments, and DFT often gives such a metal moments that the real one lacks, so this one's may not be real."]}, "run_times": {"this_property": ["r²SCAN relaxation in a fixed cell, 5 runs (32 atoms, 180 k-points, spin-polarised): from 2.4 min to 3.7 min (both of those: 4 steps) on 16 vCPUs (AMD EPYC), summing to 15 min."]}}